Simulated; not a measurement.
{"formula": "AgMgVCl6", "space_group": "P-31c", "property": "electric field gradients and quadrupole couplings", "method": {"name": "r²SCAN+U (U = 1 eV on V)", "program": "dft", "known_error": "In our tests on 74 crystals, none a known magnet or with a U, 83 quadrupole couplings lay typically 10% from the measured ones, but small ones can be far off, and in four salts with nearly degenerate d orbitals Fe's Mössbauer splittings were mostly 1.6 to 3 times too large."}, "notes": ["The gradients are for atoms at rest. Vzz is the tensor's principal value of largest size. A coupling is the size of eQVzz/h, for the isotope's tabulated quadrupole moment Q (Stone, IAEA, INDC(NDS)-0833, 2021).", "The gradients are those of the magnetic state, whose order, uneven filling of the orbitals or slight distortion can give a site a gradient or an asymmetry that the structure's symmetry forbids. Where it makes a site's atoms differ, the largest is given. An NQR line leaves out the hyperfine field of that order, which would split it.", "The remaining notes are on the crystal's structure and ground state.", "In our tests on five chlorides and bromides, the gap in r²SCAN with a U was up to 1.5 eV too narrow.", "r²SCAN+U can choose the wrong magnetic order, or give one to a crystal that really has none."], "caution": "Some of these results are doubtful; see the notes after them.", "values": {"sites": {"Ag": {"Vzz_1e21_V_per_m2": -1.56, "asymmetry": 0.01}, "Mg": {"Vzz_1e21_V_per_m2": 0.2, "asymmetry": 0.0, "isotope": "25Mg", "quadrupole_coupling_size_MHz": 0.983, "highest_NQR_line_MHz": 0.295}, "V": {"Vzz_1e21_V_per_m2": 7.53, "asymmetry": 0.02, "isotope": "51V", "quadrupole_coupling_size_MHz": 9.47, "highest_NQR_line_MHz": 2.03}, "Cl": {"Vzz_1e21_V_per_m2": -9.2, "asymmetry": 0.81, "Vzz_axis": "at 87° to its shortest bond (to V)", "isotope": "35Cl", "quadrupole_coupling_size_MHz": 18.2, "highest_NQR_line_MHz": 10.0}}}, "structure": {"cell": {"a": 6.298, "c": 11.859}, "sites": [["Ag", "2b", 0, 0, 0], ["Mg", "2c", "1/3", "2/3", 0.25], ["V", "2d", "2/3", "1/3", 0.25], ["Cl", "12i", 0.0119, 0.3621, 0.6349]], "relaxed_in": "r²SCAN+U (U = 1 eV on V)", "starting_structure": "a calculated one from the Alexandria database"}, "ground_state": {"method": "r²SCAN+U", "program": "dft", "energy_above_hull_meV_per_atom": 8, "magnetic_order": "antiferromagnetic", "kind_of_order_is_decided_in_this_method": false}, "notes_on_the_results": {"notes": ["By Löwdin's projections, Cl's p orbital along the axis of Vzz holds 1.95 electrons, and the two across it 1.82 each on average. These counts move charge from anions to cations, so they compare only between sites with like neighbours, and to about 0.03 electron. In our tests an imbalance of under 0.2 electron followed the gradient poorly.", "Where the asymmetry is near 1, Vzz's sign and axis say little.", "The remaining notes are on the crystal's structure and ground state.", "The magnetic order is undecided, since the lowest states are too close to rank with confidence.", "The gap depends on the order: in r²SCAN+U and on the same k-points, another state, with a net moment of 2.0 μB per formula unit, has a gap that is 0.18 eV narrower.", "The electrons with a U may settle in several states, and this is the lowest that a search found in this cell."]}, "run_times": {"this_property": ["r²SCAN+U single point with electric field gradients (36 atoms, 72 k-points, spin-polarised): 67 s on 16 vCPUs (Intel Xeon).", "r²SCAN+U single point (36 atoms, 72 k-points, spin-polarised): 92 s on 16 vCPUs (Intel Xeon).", "Together these used 42 vCPU-minutes."]}}